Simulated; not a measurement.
{"material": "amorphous Al₀.₆P₀.₄O₁.₁₆N₀.₅ on GaN", "family": "amorphous insulators on GaN and silicon carbide", "design": {"channel": "GaN", "host": "Al", "guest": "P", "share": 0.4, "nitrogen": 0.3}, "what": "one cell of amorphous Al₀.₆P₀.₄O₁.₁₆N₀.₅", "formula": "Al27N23O51P18", "method": "Quenched from the melt with the learned potential PET-MAD, which also gave the vibrations, and relaxed with its cell in r²SCAN (our DFT code). The gap with vibrations is from one snapshot, so its difference from the gap at rest is noisy. A gap is at Γ. It passes over one filled level for every 20 anions, and up to as many empty ones that are spread over fewer than ten atoms. The optical permittivity is from r²SCAN in VASP.", "check_against_measurements": {"summary": "Barriers for holes were compared with 18 photoemission values from three groups, mostly of simple oxides on GaN. A change of insulator within one group's values was 0.63 eV off, against 1.03 eV for predicting no change, but among the metal oxides alone it was hardly better than predicting no change. Barriers for electrons failed the same check (1.6 eV off, no better than no change), and oxynitrides, the interface's own dipole and the other properties are unchecked.", "properties": {"barrier for holes": {"bar": "missed, with an error in a change of 0.63 eV, where 0.5 was allowed and predicting no change gives 1.03", "least_change_taken_as_resolved": "0.65 eV"}}, "failed": {"barrier for electrons": "an error in a change of 1.63 eV, against a bar of 0.50 and 1.60 for predicting no change"}}, "known_limit": "Against 12 measured cases on GaN and SiC, ten of this method's conduction edges were within about 0.8 eV, as often high as low. MgO's was about 3 eV too low, and that of an oxide of Al and Ti 1.5 eV too high. So a change in the barrier for electrons between insulators was no better than predicting none.", "caveats": ["By our own rule, a cell is partly crystallised if its cations' strongest Bragg peak is over half a perfect crystal's. Glassy ones have 0.15 to 0.4 of it, and some lie between.", "The hybrid's gaps of these glasses can miss those of real films by about 2 eV either way. Silica's is 9.9 eV against a measured 8.9 (Afanas'ev and Stesmans, 2000), and MgO's barriers on GaN are 2.3 eV for holes and 0.1 for electrons, against a measured 1.2 and 2.8 (Supardan and colleagues, 2019)."], "quench_ps": 14.1, "partly_crystallised": false, "density_g_cm3": 2.687, "optical_permittivity_zz": 2.749, "gap_ev": {"r2scan": 4.648, "hse06": 5.584, "dielectric_dependent_pbe0": 7.391, "dielectric_dependent_pbe0_with_vibrations": 7.154}, "cations": {"Al": {"anions_around": 4.185, "median_bond_angstrom": 1.82}, "P": {"anions_around": 4.0, "median_bond_angstrom": 1.574}}, "largest_force_left_ev_angstrom": 0.05, "structure_from_learned_potential": {"lattice_angstrom": [[11.489, 0.0, 0.0], [0.0, 11.489, 0.0], [0.0, 0.0, 11.489]], "sites_fractional": [["O", 0.0372, 0.4793, 0.1821], ["Al", 0.5684, 0.2941, 0.0307], ["P", 0.8396, 0.8776, 0.5917], ["Al", 0.899, 0.8396, 0.1702], ["P", 0.2952, 0.5202, 0.795], ["O", 0.2935, 0.5769, 0.9175], ["O", 0.4359, 0.3557, 0.0785], ["O", 0.1814, 0.165, 0.6408], ["O", 0.8364, 0.2297, 0.858], ["P", 0.7318, 0.9341, 0.3627], ["N", 0.5434, 0.208, 0.8962], ["Al", 0.4824, 0.8736, 0.1094], ["O", 0.8536, 0.4512, 0.0345], ["N", 0.5098, 0.9977, 0.5811], ["P", 0.4537, 0.9217, 0.6909], ["Al", 0.5136, 0.6464, 0.6522], ["O", 0.6489, 0.1358, 0.6959], ["Al", 0.7953, 0.9477, 0.9945], ["N", 0.0603, 0.2534, 0.9045], ["P", 0.293, 0.8744, 0.2973], ["N", 0.2847, 0.3788, 0.2504], ["N", 0.9546, 0.6262, 0.6517], ["N", 0.9761, 0.2465, 0.6837], ["O", 0.2603, 0.152, 0.8659], ["O", 0.2243, 0.3797, 0.032], ["N", 0.557, 0.2121, 0.5027], ["P", 0.5452, 0.1328, 0.6087], ["O", 0.3898, 0.8221, 0.2202], ["P", 0.7895, 0.4825, 0.3983], ["N", 0.2411, 0.9839, 0.2219], ["N", 0.8484, 0.494, 0.2726], ["O", 0.1474, 0.7119, 0.5645], ["P", 0.606, 0.0699, 0.2141], ["O", 0.0578, 0.5712, 0.9573], ["O", 0.8622, 0.9962, 0.1204], ["O", 0.1547, 0.9901, 0.0127], ["N", 0.6576, 0.4069, 0.9161], ["O", 0.4238, 0.0018, 0.0386], ["Al", 0.493, 0.9707, 0.416], ["P", 0.9027, 0.0808, 0.4694], ["O", 0.7823, 0.8081, 0.0602], ["O", 0.4279, 0.1738, 0.6902], ["P", 0.3141, 0.3287, 0.1285], ["Al", 0.1647, 0.6696, 0.4142], ["Al", 0.0178, 0.5573, 0.7987], ["O", 0.5446, 0.6347, 0.5066], ["Al", 0.6971, 0.1641, 0.8375], ["Al", 0.3638, 0.0739, 0.1683], ["P", 0.9677, 0.5812, 0.2476], ["O", 0.6909, 0.0346, 0.9238], ["O", 0.4474, 0.5281, 0.265], ["O", 0.2603, 0.5842, 0.1612], ["O", 0.6426, 0.6477, 0.2548], ["Al", 0.801, 0.6666, 0.7241], ["O", 0.5396, 0.7558, 0.0455], ["N", 0.7994, 0.973, 0.4901], ["Al", 0.1186, 0.0988, 0.9131], ["Al", 0.2926, 0.1019, 0.7216], ["O", 0.2688, 0.5636, 0.38], ["O", 0.9293, 0.9227, 0.9128], ["N", 0.0099, 0.0592, 0.5501], ["N", 0.4809, 0.0621, 0.2774], ["Al", 0.9117, 0.3863, 0.1677], ["Al", 0.8696, 0.3131, 0.5819], ["O", 0.3497, 0.9144, 0.4115], ["Al", 0.5941, 0.4976, 0.2628], ["Al", 0.9226, 0.6527, 0.489], ["N", 0.056, 0.0437, 0.7765], ["N", 0.0197, 0.6218, 0.3689], ["N", 0.3222, 0.3814, 0.8081], ["O", 0.8819, 0.4332, 0.4838], ["P", 0.9543, 0.2869, 0.8212], ["O", 0.7781, 0.6171, 0.4457], ["P", 0.1216, 0.9895, 0.144], ["O", 0.4753, 0.7938, 0.6747], ["Al", 0.9114, 0.1118, 0.2038], ["Al", 0.1928, 0.5416, 0.0297], ["N", 0.662, 0.4292, 0.3981], ["O", 0.7198, 0.6023, 0.0232], ["O", 0.0489, 0.8836, 0.1737], ["O", 0.3879, 0.5797, 0.7185], ["O", 0.0625, 0.1074, 0.1608], ["Al", 0.4564, 0.2985, 0.783], ["O", 0.8766, 0.64, 0.8568], ["Al", 0.9123, 0.6145, 0.0061], ["Al", 0.2148, 0.3017, 0.8915], ["O", 0.6602, 0.595, 0.7261], ["Al", 0.6665, 0.7177, 0.1103], ["N", 0.0545, 0.815, 0.7535], ["Al", 0.6634, 0.4432, 0.7584], ["O", 0.7414, 0.3681, 0.6441], ["O", 0.3228, 0.9541, 0.697], ["N", 0.7121, 0.0592, 0.3037], ["O", 0.1996, 0.7878, 0.327], ["Al", 0.6137, 0.3508, 0.5408], ["O", 0.87, 0.2497, 0.1766], ["O", 0.6151, 0.9575, 0.1337], ["P", 0.3141, 0.514, 0.2648], ["O", 0.1676, 0.5314, 0.7486], ["O", 0.6494, 0.4211, 0.13], ["O", 0.6099, 0.1784, 0.1322], ["N", 0.952, 0.8097, 0.5353], ["P", 0.9733, 0.9252, 0.786], ["O", 0.5053, 0.9622, 0.8067], ["N", 0.8608, 0.9452, 0.7081], ["Al", 0.632, 0.7027, 0.4059], ["O", 0.5383, 0.3887, 0.6855], ["O", 0.8402, 0.1976, 0.4877], ["Al", 0.5286, 0.0483, 0.9311], ["O", 0.9427, 0.0664, 0.3457], ["O", 0.2958, 0.1979, 0.116], ["O", 0.9383, 0.4195, 0.8063], ["P", 0.038, 0.7485, 0.6349], ["O", 0.8177, 0.8476, 0.3034], ["P", 0.7175, 0.47, 0.02], ["P", 0.0533, 0.127, 0.6585], ["N", 0.6162, 0.8625, 0.393], ["O", 0.749, 0.7792, 0.6209], ["N", 0.9359, 0.6768, 0.153]]}, "structure_after_r2scan": {"lattice_angstrom": [[11.402, 0.193, 0.193], [0.193, 11.73, 0.386], [0.193, 0.386, 11.219]], "sites_fractional": [["O", 0.0418, 0.4808, 0.1806], ["Al", 0.567, 0.2936, 0.0179], ["P", 0.8462, 0.8856, 0.5942], ["Al", 0.9013, 0.8356, 0.1676], ["P", 0.2863, 0.5169, 0.7969], ["O", 0.2802, 0.5655, 0.9211], ["O", 0.4304, 0.3488, 0.0697], ["O", 0.183, 0.1651, 0.6406], ["O", 0.8318, 0.2284, 0.8618], ["P", 0.7401, 0.9395, 0.3641], ["N", 0.5475, 0.2135, 0.8845], ["Al", 0.4893, 0.8858, 0.1057], ["O", 0.8482, 0.4579, 0.0414], ["N", 0.5043, 0.0049, 0.5799], ["P", 0.454, 0.9244, 0.6986], ["Al", 0.5063, 0.6525, 0.6551], ["O", 0.6486, 0.1244, 0.6866], ["Al", 0.7938, 0.9484, 0.9929], ["N", 0.0544, 0.2469, 0.9055], ["P", 0.3023, 0.8669, 0.3038], ["N", 0.2893, 0.3719, 0.2568], ["N", 0.953, 0.6313, 0.6482], ["N", 0.9725, 0.2414, 0.6827], ["O", 0.2561, 0.1489, 0.8775], ["O", 0.2128, 0.3732, 0.0397], ["N", 0.5519, 0.2249, 0.4995], ["P", 0.5414, 0.1354, 0.6043], ["O", 0.4091, 0.826, 0.2285], ["P", 0.7897, 0.4936, 0.4098], ["N", 0.2417, 0.9732, 0.2212], ["N", 0.8553, 0.4955, 0.2812], ["O", 0.1511, 0.7062, 0.5627], ["P", 0.6093, 0.0742, 0.2095], ["O", 0.0465, 0.5604, 0.9536], ["O", 0.8661, 0.9945, 0.1137], ["O", 0.175, 0.9542, 0.9995], ["N", 0.6547, 0.4119, 0.9276], ["O", 0.4254, 0.015, 0.039], ["Al", 0.4915, 0.9685, 0.4197], ["P", 0.9119, 0.0874, 0.4603], ["O", 0.7788, 0.8112, 0.0666], ["O", 0.4242, 0.174, 0.6929], ["P", 0.3109, 0.3246, 0.132], ["Al", 0.1678, 0.6567, 0.4165], ["Al", 0.0095, 0.5495, 0.7953], ["O", 0.5348, 0.6511, 0.5049], ["Al", 0.7007, 0.1658, 0.8219], ["Al", 0.3622, 0.0735, 0.1739], ["P", 0.9712, 0.5814, 0.2476], ["O", 0.6934, 0.0365, 0.9143], ["O", 0.4424, 0.5264, 0.2629], ["O", 0.2513, 0.576, 0.1632], ["O", 0.6366, 0.6566, 0.2548], ["Al", 0.7955, 0.6674, 0.7203], ["O", 0.5431, 0.7765, 0.0313], ["N", 0.8067, 0.9826, 0.4873], ["Al", 0.1124, 0.0893, 0.9302], ["Al", 0.2894, 0.1015, 0.7321], ["O", 0.2621, 0.5419, 0.3885], ["O", 0.933, 0.9073, 0.9177], ["N", 0.0163, 0.067, 0.5467], ["N", 0.4828, 0.0653, 0.2791], ["Al", 0.9143, 0.389, 0.174], ["Al", 0.8651, 0.306, 0.5794], ["O", 0.3498, 0.9091, 0.4182], ["Al", 0.5906, 0.5087, 0.2738], ["Al", 0.9209, 0.6718, 0.4832], ["N", 0.0585, 0.0388, 0.7828], ["N", 0.0215, 0.6239, 0.3666], ["N", 0.3132, 0.3787, 0.8087], ["O", 0.8768, 0.4408, 0.5011], ["P", 0.9506, 0.2841, 0.8206], ["O", 0.7788, 0.6276, 0.4444], ["P", 0.1334, 0.9643, 0.1299], ["O", 0.478, 0.7989, 0.6841], ["Al", 0.9192, 0.1082, 0.1861], ["Al", 0.1744, 0.5305, 0.0391], ["N", 0.6619, 0.4455, 0.4126], ["O", 0.7094, 0.606, 0.0206], ["O", 0.0527, 0.8728, 0.1798], ["O", 0.3814, 0.5813, 0.7203], ["O", 0.0691, 0.0859, 0.11], ["Al", 0.4483, 0.2986, 0.776], ["O", 0.8673, 0.6381, 0.8542], ["Al", 0.9045, 0.6143, 0.004], ["Al", 0.2065, 0.2956, 0.8989], ["O", 0.6587, 0.592, 0.7196], ["Al", 0.6616, 0.721, 0.1036], ["N", 0.06, 0.8108, 0.7496], ["Al", 0.6584, 0.4412, 0.7607], ["O", 0.7338, 0.3482, 0.6552], ["O", 0.322, 0.9569, 0.7112], ["N", 0.7196, 0.0614, 0.294], ["O", 0.2179, 0.7734, 0.3298], ["Al", 0.6077, 0.3534, 0.546], ["O", 0.8948, 0.2509, 0.1699], ["O", 0.6189, 0.9672, 0.1299], ["P", 0.3104, 0.5042, 0.2676], ["O", 0.1616, 0.5316, 0.745], ["O", 0.6476, 0.4322, 0.1483], ["O", 0.6161, 0.1841, 0.1251], ["N", 0.9588, 0.8183, 0.5318], ["P", 0.9807, 0.9199, 0.7876], ["O", 0.5089, 0.961, 0.8114], ["N", 0.8675, 0.9474, 0.7098], ["Al", 0.6309, 0.7136, 0.4031], ["O", 0.5319, 0.398, 0.6849], ["O", 0.8482, 0.2045, 0.4734], ["Al", 0.5316, 0.0555, 0.9231], ["O", 0.9577, 0.0714, 0.3342], ["O", 0.2888, 0.1975, 0.1304], ["O", 0.9323, 0.415, 0.7997], ["P", 0.0409, 0.7472, 0.6333], ["O", 0.8291, 0.8506, 0.3109], ["P", 0.7101, 0.4752, 0.0299], ["P", 0.0554, 0.1259, 0.6588], ["N", 0.6237, 0.8707, 0.3978], ["O", 0.7527, 0.7914, 0.6241], ["N", 0.9365, 0.6764, 0.147]]}, "run_times": ["r²SCAN and HSE06 on the channel's crystal in our DFT code (4 atoms): 11 s on 16 vCPUs (Intel Xeon).", "melt, quench and vibrations of the glass with PET-MAD, 6 runs (119 atoms): 1,850 to 2,402 s each on 4 vCPUs (AMD EPYC).", "r²SCAN relaxation of the glass in our DFT code, with no result: 1,349 s on 16 vCPUs (Intel Xeon).", "r²SCAN relaxation of the glass in our DFT code, 5 runs (119 atoms): 199 to 255 s each on 16 vCPUs (AMD EPYC, Intel Xeon).", "levels of the glass in our DFT code, once with HSE06 and twice with dielectric-dependent PBE0, 5 runs (119 atoms): 127 to 495 s each on 16 vCPUs (AMD EPYC, Intel Xeon).", "melt and quench of the insulator on the channel with PET-MAD, 10 runs (303 atoms): 681 to 2,543 s each on 16 vCPUs (AMD EPYC, Intel Xeon).", "r²SCAN relaxation of the stack in our DFT code, 10 runs (393 atoms): 301 to 726 s each on 16 vCPUs (AMD EPYC, Intel Xeon)."]}